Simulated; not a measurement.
{"formula": "BeCr2O4", "space_group": "Pnma", "property": "altermagnetism and spin splitting", "method": {"name": "r²SCAN+U (U = 1 eV on Cr)", "program": "dft", "known_error": "Its classing of a given order agreed with a second analysis for all 137 antiferromagnets in our tests, and r²SCAN overstated the largest splitting by 40% in the one metal that we set against photoemission (Yang et al., arXiv:2405.12575)."}, "notes": ["These values belong to the calculated collinear order, which may well not be the real one, and another order would have others.", "A mean splitting is over a k-mesh with points where symmetry allows no splitting, which in our tests made it typically 5% too low, and can hide most of a small one.", "The remaining notes are on the crystal's structure and ground state.", "In our tests on oxides, the gap in r²SCAN with a U missed measured ones by 0.5 eV on average, and was about as often too wide as too narrow.", "r²SCAN+U can choose the wrong magnetic order, or give one to a crystal that really has none."], "values": {"is_altermagnet": true, "largest_spin_moment_within_a_sphere_μB": 2.46, "wave_type": "d", "mean_splitting_in_the_top_1_eV_of_filled_states_eV": 0.017, "mean_splitting_in_the_bottom_1_eV_of_empty_states_eV": 0.027, "largest_splitting_in_those_filled_states_eV": 0.101, "is_clearly_below_other_sorts_of_order": null, "best_other_order_less_best_altermagnet_meV_per_magnetic_atom": 0.6}, "measured": ["Measured: ordered moment 2.8 μB (olivine, for Cr, Cr II site, neutron diffraction).", "Measured: ordered moment 1.55 μB (for Cr, 4.2 K, Cr I site)."], "structure": {"cell": {"a": 9.821, "b": 5.668, "c": 4.559}, "sites": [["Be", "4c", 0.0927, 0.25, 0.4303], ["Cr", "4a", 0, 0, 0], ["Cr", "4c", 0.2689, 0.25, 0.9968], ["O", "4c", 0.0928, 0.25, 0.7751], ["O", "4c", 0.4392, 0.25, 0.2278], ["O", "8d", 0.1631, 0.0231, 0.2593]], "relaxed_in": "r²SCAN+U (U = 1 eV on Cr)", "starting_structure": "a calculated one from the Materials Project"}, "ground_state": {"method": "r²SCAN+U", "program": "dft", "energy_above_hull_meV_per_atom": 0, "magnetic_order": "antiferromagnetic"}, "notes_on_the_results": {"notes": ["In the calculated order, spins are opposed in all of the Cr1–Cr1 pairs at 2.83 Å and in half of the Cr1–Cr2 pairs at 3.00 Å. An element's sites are numbered as they come in the structure. The real crystal's pattern can be another.", "It is an altermagnet, of d-wave type. No translation or inversion takes one spin's atoms to the other's, but a twofold screw rotation does. So the two spins' bands are split, with a sign that changes across two surfaces through Γ. Of the orders that were searched, the best that isn't an altermagnet lies 0.6 meV per Cr higher. That compares the best order of each sort on the structure and k-points of the search's rougher runs, and so leaves out what each gains by relaxing. An order that alternates from cell to cell is no altermagnet. For each of the 7 distinct ways to double the cell, the one that is most like this order was also run, with no atom moved from this order's own relaxed structure. The lowest of those, which alternates across the (100) planes, lies 0.8 meV per Cr higher. The energy that is given for the best other order counts the lowest of the doubled cells too.", "The splittings leave out spin–orbit coupling, and are between each band and the same band of the other spin at its k-point. The largest splitting found in the top 1 eV of the filled states is 0.10 eV, between −0.33 and −0.23 eV from the valence top, at a point near k = (0, 0.2, 0.29). Bands are paired in order of energy, which understates a splitting where they cross. Here k is in the reciprocal axes of the conventional cell."]}, "run_times": {"this_property": ["r²SCAN+U single point, 8 runs (spin-polarised): from 25 s (28 atoms, 96 k-points) to 1.9 min (56 atoms, 48 k-points) on 16 vCPUs (AMD EPYC), summing to 9.5 min."]}}